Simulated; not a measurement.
{"formula": "K6NbAs4", "space_group": "P6_3mc", "property": "magnetic ground state among collinear orders", "method": {"name": "r²SCAN+rVV10", "program": "dft", "known_error": "On metals with no moment on V to Ni or in an f shell in our tests, it told rightly whether a magnet has a net moment or is an antiferromagnet in 4 of 7, gave moments to 7 of 18 that have no magnetic order, and made weak magnets' moments several times too large. Its competing phases and elements may have used any of our builds. Put on one zero, their energies agreed within 0.13 meV per atom in nine of ten, but about one magnetic run in fifty ended in another state."}, "notes": ["The moments are spins alone, and a site's is that within a sphere whose radius is about 0.4 of its atom's shortest bond.", "A label such as As1 counts that element's sites, in the structure's order.", "r²SCAN+rVV10 can give a metal moments that are too large, or that the real one lacks, and can choose the wrong order."], "caution": "Some of these results are doubtful; see the notes after them.", "structure": {"cell": {"a": 10.364, "c": 8.088}, "sites": [["K", "6c", 0.1443, 0.8557, 0], ["K", "6c", 0.4693, 0.5307, 0.3133], ["Nb", "2b", "1/3", "2/3", 0.7021], ["As", "2b", "1/3", "2/3", 0.007], ["As", "6c", 0.201, 0.799, 0.6091]], "relaxed_in": "r²SCAN+rVV10", "starting_structure": "a calculated one from the Alexandria database"}, "values": {"magnetic_order": "ferromagnetic", "kind_of_order_is_decided_in_this_method": false, "net_moment_μB_per_formula_unit": 1.0, "magnetisation_T": 0.031, "site_moments_μB": {"Nb": -0.1, "As1": 0.13, "As2": 0.11}, "spin_polarisation_at_fermi_level_percent": -99, "whole_band_gap_of_the_insulating_spin_eV": 1.52, "list_of_orders": [{"order": "parallel spins", "energy_meV_per_magnetic_atom": 0}, {"order": "no moments", "energy_meV_per_magnetic_atom": 58}]}, "ground_state": {"method": "r²SCAN+rVV10", "program": "dft", "energy_above_hull_meV_per_atom": 21}, "notes_on_the_results": {"notes": ["A rougher run with slight opposed spins ended close enough in energy to parallel spins that those may not be the lowest, so the kind of order isn't decided.", "By their coarse meshes of k-points, the list's energies can be several meV off.", "The polarisation is averaged over about 0.1 eV, and is negative since it favours the minority spin.", "This is the lowest state found from ten collinear starts. The list's distances and energies, per Nb, are from rougher runs with fewer k-points, on the structure relaxed from parallel spins. With the full k-points, and relaxed only where that promised a gain, the best other state lies 58 meV per Nb higher. Most of the moment lies outside the spheres of the atoms that count as magnetic, so these energies aren't couplings between those atoms' spins. One rougher run, whose opposed spins are slight within the atomic spheres, ended 7.2 meV per Nb above parallel spins, and isn't counted among the other states. So parallel spins may lead by less or not at all.", "The ground state's Fermi level lies less than 0.1 eV below a gap of about 1.3 eV, with 2 holes between them for every 22 atoms. It is a half-metal, with its gap in the majority spin."]}}